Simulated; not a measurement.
{"formula": "LiTaO3", "space_group": "P2_13", "property": "Bader charges", "method": {"name": "r²SCAN, with Bader's analysis of the density", "program": "our DFT code", "known_error": "In our tests on over 100 crystals, our DFT code's and VASP's mean charges of an element differed by 0.01 e in the median, and by about 0.3 e at most, in perchlorates, where our DFT code's match a calculation with all the electrons."}, "notes": ["A Bader charge is not an oxidation state: in a salt it's usually smaller, and in an alloy it also counts how the atoms share the space.", "Our own script averages the atoms' charges, and gives any maximum of the density on a bond between two like atoms of a non-metal or metalloid to those atoms.", "The values leave out spin–orbit coupling.", "The remaining notes are on the crystal's structure and ground state.", "In a wide-gap oxide of Ti, V, Nb, Ta, Mo or W, the gap in r²SCAN is typically 0 to 15% below the measured edge of absorption, by our tests."], "values": {"mean_charges_e": {"Li": 0.91, "Ta": 3.03, "O": -1.31}, "mean_basin_volumes_Å3": {"Li": 3.1, "Ta": 9.2, "O": 13.7}}, "structure": {"cell": {"a": 5.975}, "sites": [["Li", "4a", 0.3757, 0.3757, 0.3757], ["Ta", "4a", 0.084, 0.084, 0.084], ["O", "12b", 0.0061, 0.2781, 0.3512]], "relaxed_in": "r²SCAN", "starting_structure": "a calculated one from the Alexandria database"}, "ground_state": {"method": "r²SCAN", "program": "our DFT code", "energy_above_hull_meV_per_atom": 48, "magnetic_order": "none"}, "notes_on_the_results": {"notes": ["The remaining notes are on the crystal's structure and ground state.", "The crystal lies 48 meV per atom above another structure of this formula, a measured one (COD 2101846) in space group R3c."]}, "run_times": {"this_property": ["Our DFT code, r²SCAN single point with Bader charges (20 atoms, 250 k-points): 27 s on 4 vCPUs (AMD EPYC)."]}}